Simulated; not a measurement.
{"formula": "BaBiZnF7", "space_group": "P2_1/c", "property": "electric field gradients and quadrupole couplings", "method": {"name": "r²SCAN", "program": "dft", "known_error": "In our tests on 74 crystals, 83 quadrupole couplings of various elements lay typically 10% from the measured ones, and within 25% four times in five, though small ones can be far off."}, "notes": ["The gradients are for atoms at rest. Vzz is the tensor's principal value of largest size. A coupling is the size of eQVzz/h, for the isotope's tabulated quadrupole moment Q (Stone, IAEA, INDC(NDS)-0833, 2021, and for Bi arXiv:2503.19488). A site's number counts its element's sites in the structure's order. The gradients are calculated with harder PAW data than usual, which can change the gradients at elements other than Bi by about a tenth.", "Spin–orbit coupling is left out, which can move the gradients at and beside Bi. In our tests it moved some heavy elements' by next to nothing, and Bi's in Bi₂Se₃ by over half.", "The remaining notes are on the crystal's structure and ground state.", "Without spin–orbit coupling, the gap in r²SCAN of a compound of Pb, Bi or Po can be far wider than the real one, as it is in PbTe and Bi₂Te₃.", "With spin–orbit coupling a gap in r²SCAN is usually too narrow, so it needn't be nearer the real one than the gap without."], "caution": "Some of these results are doubtful; see the notes after them.", "values": {"sites": {"Ba": {"Vzz_1e21_V_per_m2": -8.08, "asymmetry": 0.58, "isotope": "137Ba", "quadrupole_coupling_size_MHz": 46.1, "highest_NQR_line_MHz": 24.3}, "Bi": {"Vzz_1e21_V_per_m2": 9.61, "asymmetry": 0.59, "Vzz_axis": "at 75° to its shortest bond (to F)", "isotope": "209Bi", "quadrupole_coupling_size_MHz": 98.1, "highest_NQR_line_MHz": 15.9}, "Zn": {"Vzz_1e21_V_per_m2": -5.38, "asymmetry": 0.59, "isotope": "67Zn", "quadrupole_coupling_size_MHz": 15.9, "highest_NQR_line_MHz": 4.49}, "F1": {"Vzz_1e21_V_per_m2": -3.16, "asymmetry": 0.91}, "F2": {"Vzz_1e21_V_per_m2": 6.66, "asymmetry": 0.17}, "F3": {"Vzz_1e21_V_per_m2": -2.74, "asymmetry": 0.81}, "F4": {"Vzz_1e21_V_per_m2": -3.33, "asymmetry": 0.89}, "F5": {"Vzz_1e21_V_per_m2": 6.15, "asymmetry": 0.61}, "F6": {"Vzz_1e21_V_per_m2": 6.95, "asymmetry": 0.28}, "F7": {"Vzz_1e21_V_per_m2": -5.79, "asymmetry": 0.82}}}, "structure": {"cell": {"a": 5.61, "b": 10.95, "c": 9.645, "beta": 93.61}, "sites": [["Ba", "4e", 0.2499, 0.1564, 0.0274], ["Bi", "4e", 0.2734, 0.5766, 0.1365], ["Zn", "4e", 0.2109, 0.6485, 0.7893], ["F", "4e", -0.0002, 0.2059, 0.2761], ["F", "4e", 0.0946, 0.5513, 0.6335], ["F", "4e", 0.0833, 0.1142, 0.5912], ["F", "4e", 0.3187, 0.7289, 0.9705], ["F", "4e", 0.3518, 0.0048, 0.3865], ["F", "4e", 0.3934, 0.5173, 0.3484], ["F", "4e", 0.4843, 0.7564, 0.7244]], "relaxed_in": "r²SCAN", "starting_structure": "a calculated one from the Materials Project"}, "ground_state": {"method": "r²SCAN", "program": "dft", "energy_above_hull_meV_per_atom": 31, "magnetic_order": "none"}, "notes_on_the_results": {"notes": ["By Löwdin's projections, Bi's p orbital along the axis of Vzz holds 0.40 electrons, and the two across it 0.43 each on average. These counts move charge from anions to cations, so they compare only between sites with like neighbours, and to about 0.03 electron. In our tests an imbalance of under 0.2 electron followed the gradient poorly.", "Where the asymmetry is near 1, Vzz's sign and axis say little.", "The remaining notes are on the crystal's structure and ground state.", "The crystal's relaxation moved far from the starting structure.", "The ground state's band edges weren't searched for again with spin–orbit coupling, so its gap with that may be too wide."]}, "run_times": {"this_property": ["r²SCAN single point with electric field gradients (40 atoms, 64 k-points, 800 eV cutoff): 68 s on 16 vCPUs (AMD EPYC).", "r²SCAN single point (40 atoms, 64 k-points): 31 s on 16 vCPUs (AMD EPYC).", "Together these used 26 vCPU-minutes."]}}